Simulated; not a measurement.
{"material": "amorphous SiO₂/largely crystalline HfO₂ with an oxide layer of Be, at 3.6×10¹⁴ cations/cm²", "family": "thinner and thicker dipole layers between amorphous silica and largely crystalline hafnia", "design": {"dopant": "Be", "codopant": null, "share": 50, "cations": 4}, "added_cations_1e14_per_cm2": {"Be": 3.63}, "method": "Learned potentials made this structure. NEP89 quenched the two films, and PET-MAD relaxed them, and then, with every mass set to 25 u, melted the middle of the stack at 5000 K, held it at 3200 K for 4.5 ps, cooled it to 1400 K in 9 ps and then to 100 K, and relaxed it. r²SCAN at 500 eV (PAW, Γ point, dipole correction) then relaxed it for up to 12 steps, towards 0.12 eV/Å. Atoms tagged 0 stayed where the potentials put them, and those tagged 2 moved as one body. The undoped stacks' and crystalline oxides' values were calculated beforehand in the DFT code, with the same PAW files. A threshold shift is the vacuum step of a blank, which is the same stack with a layer of HfO₂, less this stack's. The blank's layer has as many cations as this one. What HSE06 adds to the blank is taken from a blank with eight. No cell was tested for whether bonds still join the silica to the hafnia.", "check_against_measurements": "At this dose the method failed its check. With La, Al and Y, mean shifts from the blank were 0.165 V off, where predicting no shift gives 0.166, though the three came out in the measured order. From the stack with no layer, which wasn't the check's zero, they were 0.05 V off. The measured values were interpolated or scaled from other doses, and the other elements and quantities are unchecked at this one. No measured shift was compared for Be.", "limits": "There is no silicon channel, gate metal or fixed charge, and the layer was put at the interface by hand. The potentials have no explicit long-range electrostatics. PET-MAD's energies favour large dipoles more than r²SCAN's do, so it probably exaggerates differences between layers. The slab's free faces can set its gap. The melt's height is fixed by an assumed volume for each oxide, which the added thickness mostly repeats.", "note": "This is one small glass. Its step scatters from glass to glass by 0.6 to 1.2 V, depending on the layer, so only the mean of many is a prediction. A state's shares are as the DFT code divides it among the atoms, and another division would give other shares.", "zero_of_the_shifts": "The blank only adds HfO₂ to HfO₂, which should shift nothing, yet its vacuum step lies 0.21 ± 0.05 V from that of the stack with no layer, for an unknown cause. So the zero of these shifts is unsure by about that much, and those from the blank were mostly more negative than the measured ones.", "threshold_shift_of_all_cells_V": {"mean": 0.007, "standard_error": 0.064, "cells": 128, "mean_from_the_stack_with_no_layer": 0.22}, "r2SCAN": {"vacuum_step_hafnia_less_silica_eV": -1.411, "slab_gap_eV": 4.212, "highest_filled_state_shares": {"Si": 0.0, "O": 0.95, "Hf": 0.04, "Be": 0.0}, "lowest_empty_state_shares": {"Si": 0.0, "O": 0.4, "Hf": 0.59, "Be": 0.0}, "threshold_shift_V": 0.809, "largest_force_left_eV_per_angstrom": 0.073, "dopants": {"Be": {"effective_coordination_number": 3.27, "oxygen_bond_angstrom": 1.575, "share_of_its_oxygens_on_Si": 0.43, "share_of_its_oxygens_on_Hf": 0.86}}, "Si_O_Si_bridges": 41, "oxygens_on_one_Si": 14, "O_O_bonds": 0}, "structure_from_the_learned_potentials": {"cell_angstrom": [10.5, 10.5, 27.0], "elements": "Si Si O O O O O Si O O Si O O O Si O O O Si O O Si Si O O O O Si O O O O Si O Si O Si O Si O O O O O Si O Si Si Si O O Si Si O O O O O O Si O O O O O Si O Si Si O Si O O O O Hf O Hf Hf Hf O O O O O O Hf Hf Hf O O O Hf Hf Hf O O O O O Hf O O O O Hf Hf O O Hf O Hf O O O Hf Hf O O O Hf Hf O O Hf O Hf Hf O Hf O Hf O O O O O O O O O O O O O O O Be Be Be O Be", "tags": "00011101010000001100100100011011000111101101111110000000010110110001011022212212211211211212211211212222111122221212121212111122212211111111222211111111", "positions_angstrom": [[7.484, 8.54, 6.281], [7.099, 0.85, 6.27], [1.597, 6.34, 5.939], [5.698, 0.318, 12.206], [5.215, 4.836, 12.321], [8.009, 5.024, 14.795], [4.735, 9.194, 8.948], [1.459, 8.03, 11.155], [6.748, 2.186, 5.403], [7.945, 8.409, 10.934], [2.865, 2.581, 6.406], [6.34, 3.605, 7.514], [8.898, 7.745, 6.328], [1.711, 3.65, 5.969], [1.023, 4.974, 6.58], [5.766, 0.5, 7.169], [2.364, 4.512, 12.926], [7.825, 4.465, 12.284], [5.43, 6.338, 6.044], [4.28, 2.982, 5.766], [6.315, 2.63, 11.139], [6.027, 9.98, 8.42], [9.657, 0.68, 8.1], [9.923, 2.434, 11.544], [5.428, 6.012, 7.66], [2.886, 7.628, 7.896], [1.308, 4.886, 8.182], [3.735, 4.013, 12.191], [1.282, 6.537, 10.516], [9.919, 5.189, 6.388], [6.526, 0.348, 9.713], [10.273, 4.303, 13.609], [6.574, 5.019, 8.296], [10.076, 2.051, 8.894], [5.82, 3.424, 5.973], [1.645, 2.431, 10.225], [5.652, 1.203, 10.789], [4.083, 2.666, 12.987], [1.221, 4.807, 14.075], [6.456, 7.503, 5.615], [4.17, 1.411, 10.142], [10.247, 4.509, 10.022], [7.07, 8.876, 7.829], [1.882, 8.132, 12.708], [6.502, 4.221, 11.387], [6.518, 4.895, 9.912], [8.657, 4.031, 13.643], [0.302, 9.228, 17.14], [9.153, 9.426, 10.605], [3.097, 2.569, 8.005], [2.08, 8.963, 5.809], [1.762, 10.338, 6.64], [2.645, 7.499, 6.291], [8.332, 1.097, 7.289], [2.472, 10.2, 8.084], [7.482, 9.965, 5.469], [10.321, 6.966, 8.339], [2.605, 8.758, 10.297], [4.007, 6.961, 5.602], [0.524, 5.762, 9.311], [2.737, 0.813, 15.317], [2.395, 1.121, 5.885], [9.362, 9.965, 9.106], [3.63, 3.884, 10.558], [0.201, 0.15, 6.969], [9.241, 6.435, 7.218], [7.943, 5.784, 7.909], [0.074, 2.892, 10.188], [3.154, 8.936, 8.817], [0.076, 8.825, 11.064], [3.126, 2.579, 9.649], [5.884, 4.93, 5.317], [5.555, 4.134, 19.667], [5.557, 7.634, 19.66], [8.082, 0.64, 19.861], [5.223, 8.001, 17.573], [8.079, 7.638, 19.858], [4.298, 0.634, 21.244], [2.828, 0.819, 17.306], [9.548, 4.136, 21.256], [2.828, 7.631, 19.851], [1.436, 5.774, 18.023], [8.746, 0.101, 11.657], [0.308, 0.647, 19.663], [4.352, 9.869, 17.419], [6.647, 5.647, 18.04], [4.3, 4.132, 21.25], [6.009, 0.893, 17.266], [1.616, 9.922, 14.115], [5.588, 2.386, 21.624], [0.055, 0.608, 13.497], [0.304, 4.134, 19.673], [9.548, 7.637, 21.245], [5.01, 4.281, 17.642], [9.026, 0.819, 14.974], [3.149, 2.38, 21.679], [0.199, 10.191, 15.828], [6.075, 7.532, 15.924], [0.34, 9.389, 21.607], [6.781, 9.409, 18.016], [1.716, 9.385, 20.14], [0.306, 7.633, 19.662], [2.832, 0.637, 19.854], [3.149, 9.382, 21.665], [9.411, 3.125, 16.609], [5.737, 6.252, 14.48], [0.458, 3.96, 17.459], [3.08, 10.39, 12.958], [8.398, 5.892, 21.677], [9.552, 0.638, 21.247], [5.559, 0.644, 19.665], [1.712, 2.384, 20.153], [6.277, 7.625, 13.168], [5.588, 9.385, 21.611], [1.609, 2.355, 17.976], [6.964, 5.886, 20.149], [4.356, 0.993, 13.871], [8.08, 4.137, 19.87], [8.009, 0.629, 16.717], [3.15, 5.887, 21.675], [2.249, 6.577, 16.217], [6.967, 9.389, 20.148], [6.76, 2.846, 17.809], [1.655, 9.685, 17.95], [7.111, 9.283, 12.554], [3.991, 6.268, 17.359], [4.297, 7.631, 21.239], [1.712, 5.881, 20.152], [8.401, 9.388, 21.676], [7.9, 4.487, 16.787], [0.338, 5.889, 21.624], [6.964, 2.388, 20.155], [3.774, 6.417, 14.48], [5.779, 4.543, 15.874], [4.294, 2.243, 17.488], [0.525, 7.639, 16.821], [8.041, 9.874, 14.167], [5.639, 0.844, 15.365], [9.465, 5.547, 17.575], [2.447, 8.389, 15.225], [8.4, 2.387, 21.683], [5.588, 5.886, 21.616], [0.34, 2.384, 21.626], [2.828, 4.133, 19.867], [8.413, 2.466, 14.019], [1.574, 4.417, 15.687], [9.444, 9.224, 17.949], [8.195, 9.856, 17.536], [2.523, 7.321, 13.886], [10.483, 6.719, 18.006], [1.258, 6.392, 14.353], [9.776, 1.122, 12.23]]}, "structure_after_r2SCAN": {"cell_angstrom": [10.5, 10.5, 27.0], "elements": "Si Si O O O O O Si O O Si O O O Si O O O Si O O Si Si O O O O Si O O O O Si O Si O Si O Si O O O O O Si O Si Si Si O O Si Si O O O O O O Si O O O O O Si O Si Si O Si O O O O Hf O Hf Hf Hf O O O O O O Hf Hf Hf O O O Hf Hf Hf O O O O O Hf O O O O Hf Hf O O Hf O Hf O O O Hf Hf O O O Hf Hf O O Hf O Hf Hf O Hf O Hf O O O O O O O O O O O O O O O Be Be Be O Be", "tags": "00011101010000001100100100011011000111101101111110000000010110110001011022212212211211211212211211212222111122221212121212111122212211111111222211111111", "positions_angstrom": [[7.484, 8.54, 6.281], [7.099, 0.85, 6.27], [1.597, 6.34, 5.939], [5.604, 0.24, 12.145], [5.167, 4.786, 12.275], [7.9, 4.843, 14.656], [4.735, 9.194, 8.948], [1.422, 8.011, 11.095], [6.748, 2.186, 5.403], [7.925, 8.363, 10.87], [2.865, 2.581, 6.406], [6.34, 3.605, 7.514], [8.898, 7.745, 6.328], [1.711, 3.65, 5.969], [1.023, 4.974, 6.58], [5.766, 0.5, 7.169], [2.259, 4.412, 12.746], [7.786, 4.422, 12.158], [5.43, 6.338, 6.044], [4.28, 2.982, 5.766], [6.251, 2.586, 11.103], [6.027, 9.98, 8.42], [9.657, 0.68, 8.1], [9.869, 2.415, 11.506], [5.428, 6.012, 7.66], [2.886, 7.628, 7.896], [1.308, 4.886, 8.182], [3.687, 3.961, 12.117], [1.284, 6.513, 10.484], [9.919, 5.189, 6.388], [6.529, 0.345, 9.7], [10.172, 4.187, 13.478], [6.574, 5.019, 8.296], [10.076, 2.051, 8.894], [5.82, 3.424, 5.973], [1.633, 2.452, 10.238], [5.602, 1.156, 10.759], [4.032, 2.639, 12.951], [1.125, 4.678, 13.899], [6.456, 7.503, 5.615], [4.119, 1.357, 10.123], [10.221, 4.504, 10.006], [7.07, 8.876, 7.829], [1.84, 8.062, 12.642], [6.44, 4.17, 11.325], [6.468, 4.891, 9.89], [8.572, 3.889, 13.491], [0.123, 8.99, 16.95], [9.117, 9.407, 10.574], [3.097, 2.569, 8.005], [2.08, 8.963, 5.809], [1.762, 10.338, 6.64], [2.645, 7.499, 6.291], [8.332, 1.097, 7.289], [2.472, 10.2, 8.084], [7.482, 9.965, 5.469], [10.321, 6.966, 8.339], [2.582, 8.757, 10.282], [4.007, 6.961, 5.602], [0.504, 5.748, 9.298], [2.608, 0.647, 15.162], [2.395, 1.121, 5.885], [9.359, 9.951, 9.083], [3.662, 3.855, 10.486], [0.201, 0.15, 6.969], [9.241, 6.435, 7.218], [7.943, 5.784, 7.909], [0.058, 2.892, 10.182], [3.154, 8.936, 8.817], [0.043, 8.813, 11.047], [3.106, 2.55, 9.629], [5.884, 4.93, 5.317], [5.363, 3.882, 19.434], [5.366, 7.383, 19.427], [7.891, 0.389, 19.628], [5.055, 7.772, 17.353], [7.888, 7.387, 19.625], [4.107, 0.383, 21.011], [2.67, 0.572, 17.141], [9.356, 3.885, 21.023], [2.637, 7.38, 19.618], [1.25, 5.547, 17.809], [8.666, 0.082, 11.599], [0.116, 0.396, 19.43], [4.182, 9.64, 17.217], [6.477, 5.392, 17.818], [4.108, 3.881, 21.017], [5.842, 0.651, 17.062], [1.493, 9.811, 13.963], [5.397, 2.135, 21.391], [-0.026, 0.565, 13.426], [0.112, 3.883, 19.44], [9.357, 7.386, 21.012], [4.836, 4.047, 17.4], [8.948, 0.743, 14.906], [2.957, 2.129, 21.446], [0.066, 10.014, 15.685], [5.972, 7.309, 15.758], [0.148, 9.138, 21.374], [6.61, 9.158, 17.793], [1.525, 9.134, 19.907], [0.115, 7.382, 19.429], [2.641, 0.386, 19.621], [2.958, 9.131, 21.432], [9.276, 2.847, 16.354], [5.627, 6.084, 14.277], [0.302, 3.722, 17.227], [2.891, 10.383, 12.756], [8.207, 5.641, 21.445], [9.36, 0.387, 21.015], [5.368, 0.393, 19.432], [1.521, 2.133, 19.92], [6.209, 7.522, 13.041], [5.396, 9.134, 21.379], [1.428, 2.123, 17.752], [6.773, 5.635, 19.916], [4.198, 0.896, 13.722], [7.888, 3.886, 19.637], [7.848, 0.435, 16.582], [2.958, 5.636, 21.443], [2.089, 6.4, 16.051], [6.775, 9.138, 19.915], [6.588, 2.616, 17.578], [1.487, 9.41, 17.756], [7.04, 9.194, 12.481], [3.827, 6.025, 17.164], [4.106, 7.38, 21.006], [1.52, 5.63, 19.919], [8.21, 9.136, 21.443], [7.729, 4.234, 16.593], [0.147, 5.638, 21.391], [6.773, 2.137, 19.922], [3.676, 6.287, 14.291], [5.624, 4.321, 15.641], [4.125, 2.008, 17.284], [0.321, 7.406, 16.603], [7.991, 9.774, 14.074], [5.493, 0.574, 15.169], [9.298, 5.278, 17.377], [2.323, 8.237, 15.121], [8.209, 2.136, 21.45], [5.396, 5.634, 21.383], [0.149, 2.133, 21.394], [2.637, 3.882, 19.634], [8.308, 2.315, 13.801], [1.474, 4.247, 15.494], [9.262, 8.986, 17.747], [8.019, 9.627, 17.332], [2.444, 7.212, 13.786], [10.305, 6.463, 17.781], [1.156, 6.259, 14.173], [9.65, 1.123, 12.206]]}, "run_times": ["melt and quench of 2 cells with the learned potential PET-MAD, 64 runs (152 atoms): 2,042 to 4,110 s each on 4 vCPUs (AMD EPYC, Intel Xeon).", "r²SCAN relaxation, 128 runs (152 atoms): 95 to 919 s each on 16 vCPUs (AMD EPYC, Intel Xeon).", "HSE06 single point, 4 runs (152 atoms): 384 to 696 s each on 16 vCPUs (AMD EPYC, Intel Xeon)."]}